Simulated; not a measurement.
{"formula": "CrTiF6", "space_group": "I4/mmm", "property": "effective masses", "method": {"name": "r²SCAN+U without spin–orbit coupling or phonons, as the bare bands' conductivity masses, averaged over each edge's carriers at 300 K", "program": "The DFT code and BoltzTraP2 26.3.1"}, "notes": ["A carrier's mass is the harmonic mean over directions.", "The distance to the next band is the least at one k-point, among the states within 0.1 eV of the edge.", "The masses are averaged over magnetic domains.", "The moments are held in their order, which a real crystal may have lost at 300 K. Another order, even of nearly the same energy, can halve or double a heavy mass.", "Values are capped at 50 mₑ. A heavier mass is only rough, and the interpolation's noise can make it far too light.", "These masses can depend strongly on the U, and with the same U two codes differed by a quarter in one of our tests. Real carriers in such a crystal may hop as small polarons, which are left out.", "The remaining notes are on the crystal's structure and ground state.", "In our tests on five chlorides and bromides, the gap in r²SCAN with a U was up to 1.5 eV too narrow. We have tested no fluoride, whose gap may be several eV too narrow.", "r²SCAN+U can choose the wrong magnetic order, or give one to a crystal that really has none."], "caution": "Some of these results are doubtful; see the notes after them.", "values": {"electron_mass_mₑ": "over 50", "electron_masses_by_direction_mₑ": {"in the ab plane": 37, "along c": "over 50"}, "electron_density_of_states_mass_mₑ": 32, "effective_density_of_conduction_states_at_300_K_per_cm3": 4.6e+21, "distance_to_the_next_conduction_band_of_its_spin_eV": 0.0, "hole_mass_mₑ": 1.9, "hole_masses_by_direction_mₑ": {"in the ab plane": 6.4, "along c": 0.78}, "hole_density_of_states_mass_mₑ": 4.1, "effective_density_of_valence_states_at_300_K_per_cm3": 2.1e+20, "distance_to_the_next_valence_band_of_its_spin_eV": 1.2}, "structure": {"cell": {"a": 5.491, "c": 8.235}, "sites": [["Cr", "2a", 0, 0, 0], ["Ti", "2b", 0, 0, 0.5], ["F", "4e", 0, 0, 0.2755], ["F", "8h", 0.2563, 0.2563, 0]], "relaxed_in": "r²SCAN+U (U = 1 eV on Cr and 1.4 eV on Ti)", "starting_structure": "a calculated one, made by putting other elements into a structure from the Materials Project or the Crystallography Open Database and relaxing it with the learned potential PET-OMat"}, "ground_state": {"method": "r²SCAN+U", "program": "dft", "energy_above_hull_meV_per_atom": 78, "magnetic_order": "antiferromagnetic"}, "notes_on_the_results": {"notes": ["Electrons: 37.1 mₑ in the ab plane and 3300 along c, with a harmonic mean of 55. Their density-of-states mass, with all bands and valleys, is 32.2 mₑ. At the edge's own wavevector, the next band of its spin lies 0.12 eV higher. Among the states within 0.1 eV of the edge, that vertical distance falls to zero.", "The gap of these bands, 0.48 eV, is well under HSE06's, 1.74, but HSE06 can overstate the gaps of such compounds, so either may be the nearer.", "The real crystal may be a metal, without these band edges.", "The magnetic cell is twice as large as the crystal's primitive cell. That folds the bands, so the next band can be the same one, brought from another wavevector.", "The remaining notes are on the crystal's structure and ground state.", "The crystal lies 78 meV per atom above another structure of this formula, one from our own calculations in space group P-1."], "on_the_method": {"known_error": "We have no test on magnets or on bands as narrow as its electrons', whose masses depend strongly on the functional and the U, and whose real carriers often hop as small polarons."}}, "run_times": {"this_property": ["r²SCAN+U single point with band energies, 6 runs (16 atoms, 216 k-points, spin-polarised): from 10 s (bands at 1 k-point) to 28 s (bands at 320 k-points) on 16 vCPUs, summing to 2.1 min.", "BoltzTraP2, band interpolation and Boltzmann transport (16 atoms, 14 bands, 545 irreducible k-points): 10 s on 4 vCPUs (Intel Xeon).", "Together these used 35 vCPU-minutes."]}}